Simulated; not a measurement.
{"formula": "Ag2ZnI4", "space_group": "I-42m", "property": "refractive index and optical absorption", "method": {"name": "r²SCAN+rVV10 by independent particles, moved to HSE06's gap, without excitons, local fields, phonons or spin–orbit coupling", "program": "dft", "known_error": "In our tests on 54 crystals with direct gaps over 1.2 eV, it missed the refractive index measured below the gap by 3% on average, while Abbe numbers were about a quarter too high, and absorption near the edge was often only half the measured."}, "notes": ["If p, d or f levels of I form a band edge, spin–orbit coupling mixes them, which can shrink the spread between polarisations.", "The onsets share the error of HSE06's gap. In our tests on 80 compounds of Cu or Ag, HSE06 missed the measured gap by 0.35 eV on average, and was usually too narrow.", "The remaining notes are on the crystal's structure and ground state.", "r²SCAN+rVV10 puts Cu's and Ag's filled d levels too high, so such a compound's gap is typically 1 to 2 eV too narrow, and can close.", "With spin–orbit coupling a gap in r²SCAN+rVV10 is usually too narrow, so it needn't be nearer the real one than the gap without."], "caution": "Some of these results are doubtful; see the notes after them.", "values": {"refractive_index_at_long_wavelengths": 2.12, "electronic_permittivity": 4.49, "refractive_index_at_589_nm": 2.21, "birefringence_at_long_wavelengths": 0.001, "birefringence_at_589_nm": 0.002, "abbe_number": 16, "onset_of_direct_absorption_at_1_per_μm_eV": 3.21, "onset_above_band_gap_eV": 0.04, "onset_of_direct_absorption_at_10_per_μm_eV": 4.22, "direct_absorption_at_589_nm_per_μm": 0, "efficiency_of_an_ideal_solar_cell_0.5_μm_thick_by_direct_absorption_percent": 2.6}, "structure": {"cell": {"a": 6.363, "c": 12.181}, "sites": [["Ag", "4d", 0, 0.5, 0.25], ["Zn", "2a", 0, 0, 0], ["I", "8i", 0.2496, 0.2496, 0.111]], "relaxed_in": "r²SCAN+rVV10", "starting_structure": "a calculated one from the Alexandria database"}, "ground_state": {"method": "r²SCAN+rVV10", "program": "dft", "energy_above_hull_meV_per_atom": 10, "magnetic_order": "none"}, "notes_on_the_results": {"notes": ["Every transition is moved up by 0.69 eV, which makes the least direct gap 3.18 eV, as in HSE06. That is also its band gap.", "The transition across r²SCAN+rVV10's least direct gap, at Γ, is allowed: its Kane energy 2|p|²/m is 4.45 eV, as a mean over polarisations (6.7 across c and 0.00 along c). That is summed over the 2 transitions within about 0.03 eV of the lowest.", "Some polarisation reaches 1 per μm at 3.19 eV, and at 3.39 eV all of them do, a spread of 0.20 eV. By axis, it is first reached at 3.19 eV across c and 3.39 eV along c.", "Up to 10 eV, the mean ε₂, smoothed by 0.1 eV, has peaks of 5.5 at 6.1 eV, 6.3 at 6.7 eV and 8.0 at 7.8 eV.", "Sunlight (AM1.5G) offers 1.1 mA/cm² above the band gap of 3.18 eV, of which a film 500 nm thick on a mirror, with no reflection at its front, absorbs 1.0. With only the radiative loss of a perfect absorber with that gap, a film's efficiency would be 2.6%.", "Spin–orbit coupling, which is left out, narrows the least direct gap by 0.31 eV, and may move the onsets by as much. A solar cell's efficiency could be far from this one.", "The remaining notes are on the crystal's structure and ground state.", "Another structure of this formula, one built by analogy with a form of Ag₂HgI₄, in space group I-4, lies 7 meV per atom below the crystal."]}, "run_times": {"this_property": ["HSE06 single point with band energies (7 atoms, 75 k-points, bands at 2 k-points): 23 s on 16 vCPUs (Intel Xeon).", "r²SCAN+rVV10 single point with independent-particle optics (7 atoms, 75 k-points, 102 bands, k·p interpolation between the k-points): 58 s on 4 vCPUs (Intel Xeon).", "r²SCAN+rVV10 single point with independent-particle optics (7 atoms, 75 k-points, 1 k-point for the optics, 15 empty bands): 59 s on 4 vCPUs (Intel Xeon).", "Together these used 14 vCPU-minutes."]}}